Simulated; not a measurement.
{"material": "amorphous Si₈₂Al₁₁B₇ oxynitride with 10% N", "family": "silicate glasses and oxynitrides", "design": {"base": "Si", "second": "B", "second_percent": 7, "third": "Al", "third_percent": 11, "fourth": null, "fourth_percent": 0, "nitrogen": 10}, "nominal_atomic_percent": {"Al": 3.9, "B": 2.48, "N": 6.45, "O": 58.07, "Si": 29.09}, "method": "One cell of this glass, which learned potentials quenched from the melt and DFT then relaxed. One cell's values scatter about the glass's. Springs kept the hot anions from pairing. So fast a quench leaves more disorder than a real glass has, and the composition may really crystallise or unmix. VASP then calculated the cells in r²SCAN+rVV10 at one k-point, without spin. A cell counts as relaxed if no force is over 0.15 eV/Å. A learned potential proposes how the ions follow a strain or a field, and directions in which it slides are pinned. That can leave one cell's modulus a fifth too high. The moduli are Voigt's averages, an upper bound. Neighbours are counted within 1.32 times the cation's usual distance to its three nearest anions, and their means are over the cations. The mean bond length averages each kind of bond's median. The formation energy is from the elements' crystals and molecules, whose runs had their own cutoff and k-meshes, with no correction. The electrons' responses are plain r²SCAN's. The spectrum is of independent electrons on a finer mesh, with the empty bands raised by HSE06's shift. Tauc's line is fitted where α is 30,000 to 200,000 per cm, and no gap is given where it ends well below the cells' lowest transitions. The index is at 633 nm, from ε∞ in a finite field, with that spectrum's dispersion.", "check_against_measurements": {"summary": "Against measurements on dense films and bulk glasses of oxides and oxynitrides, this method's mean error, and its root-mean-square error in a change, were: density 1% low and 5% (45 cases); Young's modulus 18% low and 21% (29 cases); index 1% high and 3% (34 cases); dielectric constant κ 3% low and 37% (76 cases); Tauc gap 13% low and 23% (31 cases, and 1 with no value). Over amorphous materials of all sorts, they were 1% high and 2% for 50 bond lengths, and 1% high and 13% for 53 coordination numbers. No formation energy or thermal conductivity was compared.", "properties": {"density": {"bar": "met", "least_change_taken_as_resolved": "12%"}, "Young's modulus": {"bar": "missed, with an error in a change of 21% (23% among films), against a bar of 11% and 64% for predicting no change", "least_change_taken_as_resolved": "26%"}, "refractive index": {"bar": "missed, with an error in a change of 4.1% among films, against a bar of 3.5% and 19% for predicting no change", "least_change_taken_as_resolved": "7%"}, "dielectric constant κ": {"bar": "missed, with an error in a change of 37% (45% among films), against a bar of 15% and 90% for predicting no change", "least_change_taken_as_resolved": "57%"}, "Tauc gap": {"bar": "missed, with an error in a change of 23%, against a bar of 9% and 39% for predicting no change", "least_change_taken_as_resolved": "26%"}, "mean bond length": {"bar": "missed, with an error in a change of 2.7% among films, against a bar of 2% and 22% for predicting no change", "least_change_taken_as_resolved": "4%"}, "mean coordination number": {"bar": "missed, with an error in a change of 13% (15% among films), against a bar of 10% and 69% for predicting no change", "least_change_taken_as_resolved": "17%"}}}, "caution": "Some of these results are doubtful; see the notes after them.", "atoms_in_the_cell": {"Al": 4, "B": 2, "N": 6, "O": 58, "Si": 29}, "density_g_per_cm3": 2.401, "youngs_modulus_gpa": 86.181, "mean_coordination": 3.886, "mean_bond_length_angstrom": 1.634, "formation_energy_ev_per_atom": -2.737, "static_dielectric_constant": 4.482, "refractive_index": 1.545, "tauc_gap_ev": 6.405, "bulk_modulus_gpa": 54.954, "shear_modulus_gpa": 34.789, "electronic_dielectric_constant": 2.357, "hse06_gap_between_levels_at_gamma_ev": 5.201, "failures": [], "structure_from_the_learned_potential": {"cubic_cell_side_angstrom": 11.082, "positions_angstrom": {"Al": [[6.688, 3.016, 4.726], [11.034, 7.864, 2.189], [5.841, 1.592, 9.905], [10.212, 1.72, 7.065]], "B": [[7.342, 2.03, 7.383], [4.014, 2.784, 5.971]], "N": [[3.096, 9.342, 5.002], [8.558, 6.913, 9.317], [2.323, 2.532, 2.54], [9.749, 8.017, 3.481], [7.075, 2.278, 0.213], [7.02, 5.79, 7.758]], "O": [[10.606, 6.462, 1.27], [1.411, 1.545, 4.891], [5.842, 10.907, 9.928], [8.192, 4.139, 9.594], [1.459, 2.435, 10.333], [4.779, 9.479, 2.743], [3.953, 9.349, 8.738], [0.204, 0.195, 10.069], [0.163, 9.528, 1.084], [3.418, 3.715, 0.407], [5.915, 6.591, 10.306], [9.556, 10.602, 2.728], [4.122, 2.01, 9.71], [2.257, 5.272, 2.282], [7.351, 9.179, 3.252], [0.001, 1.181, 1.28], [4.272, 1.5, 6.232], [0.043, 3.957, 1.92], [8.307, 6.775, 5.433], [4.966, 3.684, 5.414], [8.789, 4.349, 1.015], [1.354, 8.111, 3.198], [9.469, 5.373, 3.395], [4.836, 1.737, 1.522], [5.792, 10.658, 7.37], [1.144, 10.923, 3.097], [4.566, 4.093, 2.663], [2.804, 3.334, 6.173], [1.041, 4.068, 4.368], [2.863, 4.275, 9.029], [10.787, 6.371, 5.521], [6.718, 0.038, 1.732], [5.546, 10.709, 4.836], [0.222, 2.942, 6.693], [11.008, 7.187, 8.171], [4.686, 6.514, 1.753], [7.591, 4.248, 5.5], [3.637, 5.879, 4.277], [1.672, 9.061, 10.0], [2.756, 6.939, 8.876], [9.748, 5.035, 7.593], [5.866, 6.194, 5.351], [8.993, 10.057, 5.172], [3.581, 0.536, 3.612], [10.626, 0.103, 6.948], [9.388, 8.928, 7.419], [9.842, 2.441, 10.497], [8.657, 2.171, 7.452], [3.92, 5.629, 6.985], [6.446, 2.116, 8.328], [6.269, 8.523, 0.931], [0.383, 9.156, 5.555], [3.826, 8.052, 11.008], [6.429, 8.553, 8.654], [6.822, 1.66, 6.006], [1.363, 5.355, 7.215], [6.845, 2.345, 3.147], [10.106, 8.962, 9.942]], "Si": [[1.615, 8.954, 4.525], [8.494, 5.329, 8.581], [10.146, 9.812, 6.288], [9.572, 6.627, 4.436], [9.954, 5.095, 1.855], [2.721, 5.545, 8.069], [3.824, 2.946, 1.766], [1.393, 3.977, 2.777], [4.508, 5.397, 5.528], [10.973, 10.886, 2.071], [0.128, 1.658, 10.803], [2.981, 3.049, 10.078], [6.273, 9.623, 2.136], [5.492, 9.891, 8.759], [10.98, 5.985, 7.08], [3.812, 5.545, 2.691], [8.441, 3.247, 10.929], [1.332, 3.019, 5.564], [6.843, 7.051, 9.017], [2.12, 1.131, 3.501], [4.186, 10.165, 4.087], [6.477, 1.65, 1.707], [5.579, 0.525, 6.143], [8.867, 9.43, 3.679], [0.313, 9.723, 10.464], [5.195, 7.396, 0.474], [3.065, 8.335, 9.619], [7.243, 5.732, 6.057], [9.711, 8.001, 8.716]]}}, "structure_relaxed_by_dft": {"cubic_cell_side_angstrom": 11.059, "positions_angstrom": {"Al": [[6.69, 3.004, 4.715], [11.014, 7.851, 2.177], [5.822, 1.601, 9.877], [10.209, 1.713, 7.109]], "B": [[7.327, 2.028, 7.365], [4.013, 2.766, 5.952]], "N": [[3.098, 9.296, 5.005], [8.545, 6.886, 9.306], [2.313, 2.525, 2.544], [9.724, 8.019, 3.465], [7.048, 2.281, 0.2], [7.006, 5.781, 7.731]], "O": [[10.586, 6.455, 1.251], [1.398, 1.537, 4.895], [5.843, 10.897, 9.91], [8.169, 4.123, 9.55], [1.449, 2.446, 10.312], [4.76, 9.45, 2.715], [3.94, 9.357, 8.718], [0.205, 0.202, 10.052], [0.15, 9.516, 1.09], [3.413, 3.718, 0.411], [5.91, 6.541, 10.291], [9.514, 10.607, 2.721], [4.107, 2.011, 9.686], [2.237, 5.265, 2.28], [7.323, 9.167, 3.26], [11.05, 1.193, 1.279], [4.274, 1.484, 6.227], [0.029, 3.942, 1.907], [8.296, 6.772, 5.423], [4.971, 3.665, 5.392], [8.76, 4.349, 0.994], [1.347, 8.078, 3.201], [9.442, 5.373, 3.376], [4.823, 1.734, 1.521], [5.805, 10.626, 7.35], [1.13, 10.905, 3.091], [4.551, 4.087, 2.671], [2.807, 3.329, 6.143], [1.009, 4.056, 4.365], [2.848, 4.277, 9.009], [10.778, 6.37, 5.491], [6.701, 0.031, 1.71], [5.538, 10.672, 4.814], [0.234, 2.934, 6.718], [10.995, 7.182, 8.154], [4.679, 6.498, 1.758], [7.596, 4.232, 5.492], [3.605, 5.864, 4.283], [1.664, 9.038, 10.0], [2.763, 6.939, 8.846], [9.741, 5.032, 7.563], [5.862, 6.168, 5.299], [8.976, 10.058, 5.169], [3.567, 0.518, 3.609], [10.606, 0.096, 6.971], [9.345, 8.901, 7.409], [9.808, 2.437, 10.461], [8.644, 2.157, 7.435], [3.948, 5.603, 6.98], [6.424, 2.128, 8.305], [6.28, 8.488, 0.924], [0.378, 9.119, 5.566], [3.839, 8.038, 10.977], [6.407, 8.528, 8.662], [6.817, 1.65, 5.983], [1.382, 5.364, 7.171], [6.847, 2.332, 3.137], [10.076, 8.953, 9.926]], "Si": [[1.617, 8.895, 4.547], [8.484, 5.316, 8.548], [10.119, 9.79, 6.292], [9.554, 6.628, 4.417], [9.926, 5.09, 1.836], [2.729, 5.544, 8.046], [3.809, 2.939, 1.77], [1.375, 3.966, 2.775], [4.505, 5.374, 5.51], [10.937, 10.877, 2.073], [0.122, 1.668, 10.782], [2.971, 3.056, 10.058], [6.26, 9.595, 2.124], [5.488, 9.877, 8.744], [10.972, 5.988, 7.05], [3.791, 5.54, 2.693], [8.407, 3.245, 10.891], [1.322, 3.014, 5.565], [6.83, 7.023, 9.002], [2.111, 1.121, 3.506], [4.172, 10.121, 4.074], [6.464, 1.643, 1.696], [5.578, 0.509, 6.119], [8.843, 9.427, 3.678], [0.305, 9.707, 10.451], [5.197, 7.364, 0.473], [3.062, 8.332, 9.598], [7.232, 5.72, 6.034], [9.687, 7.979, 8.705]]}}, "notes_on_the_results": {"known_limit": "Over the 6 cells of amorphous Si₈₂Al₁₁B₇ oxynitride with 10% N, 2 of the 15 B atoms have only two neighbours. The learned potential's fast quench often leaves such atoms, so boron's coordination here, and the properties that depend on it, needn't be a real glass's."}, "run_times": ["melt and quench on the learned potential PET-MAD-S 1.6 (with VASP's single points, to correct its pressure), 6 runs (99 to 104 atoms): 4,128 to 4,385 s each on 4 vCPUs (AMD EPYC).", "r²SCAN+rVV10 relaxation in VASP, 6 runs (99 to 104 atoms): 273 to 668 s each on 16 vCPUs (AMD EPYC, Intel Xeon).", "r²SCAN response to a field in VASP, 4 runs (99 to 101 atoms): 1,029 to 1,500 s each on 16 vCPUs (AMD EPYC, Intel Xeon).", "r²SCAN response to a field in VASP (again, by damped steps, as the Born charges had missed their sum rule), 3 runs (99 to 101 atoms): 724 to 1,250 s each on 16 vCPUs (AMD EPYC).", "r²SCAN+rVV10 force constants in VASP, 4 runs (99 to 101 atoms): 264 to 711 s each on 16 vCPUs (AMD EPYC, Intel Xeon).", "r²SCAN+rVV10 elastic constants in VASP, 6 runs (99 to 104 atoms): 718 to 1,244 s each on 16 vCPUs (AMD EPYC, Intel Xeon).", "HSE06 levels in VASP, 4 runs (99 to 101 atoms): 86 to 161 s each on 16 vCPUs (AMD EPYC).", "r²SCAN optical spectrum in VASP, 4 runs (99 to 101 atoms): 448 to 598 s each on 16 vCPUs (AMD EPYC, Intel Xeon)."]}